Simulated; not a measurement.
{"formula": "HgBeSe2", "space_group": "I-42d", "property": "spin–orbit splittings at the band edges", "method": {"name": "r²SCAN with spin–orbit coupling", "program": "dft", "known_error": "In our tests on 11 semiconductors with no atom heavier than tellurium, r²SCAN's split-off energies were typically 5% under the measured ones (in Carrier and Wei, arXiv:cond-mat/0403409), while its gaps are usually too narrow, and its spin splittings have had only one test against measurement (Sakano et al., arXiv:1205.3005)."}, "notes": ["The bands, and so the gap, were made self-consistent with spin–orbit coupling, with no atom moved.", "Coordinates of k are in the reciprocal axes of the conventional cell.", "The remaining notes are on the crystal's structure and ground state.", "The gap in r²SCAN is typically 20 to 30% too narrow, by our tests."], "values": {"r²SCAN_gap_without_the_coupling_eV": 1.37, "r²SCAN_gap_with_the_coupling_eV": 1.29, "valence_top_at": "near k = (0.02, 0, 0)", "conduction_bottom_at": "Γ", "valence_split_off_energy_eV": 0.35, "valence_spin_splitting_meV": 16, "valence_spin_splitting_coefficient_α_eV_Å": 0.33, "conduction_spin_splitting_meV": 0, "conduction_spin_splitting_coefficient_α_eV_Å": "under 0.05"}, "structure": {"cell": {"a": 5.743, "c": 10.849}, "sites": [["Hg", "4a", 0, 0, 0], ["Be", "4b", 0, 0, 0.5], ["Se", "8d", 0.3128, 0.25, 0.125]], "relaxed_in": "r²SCAN", "starting_structure": "a calculated one from the Alexandria database"}, "ground_state": {"method": "r²SCAN", "program": "dft", "energy_above_hull_meV_per_atom": 30, "magnetic_order": "none"}, "notes_on_the_results": {"notes": ["Without the coupling, the valence edge at Γ has three levels within 116 meV. With it, the second pair of levels there lies 75 meV lower than the first, and the third 395 meV lower. That fits one threefold level which the crystal field has split, with a split-off energy of 346 meV, though the levels' orbitals weren't examined.", "Without the coupling, the conduction edge isn't a threefold level that lies clear of the other bands, so it gets no split-off energy.", "Spins at the valence edge: the band's two branches lie 16 meV apart. The edge lies 0.023 Å⁻¹ from Γ, where time reversal makes them meet, and 3.6 meV higher than the band there. Near Γ they part by 2αk, with a linear coefficient α of 0.33 eV Å across [0 0 1] and next to nothing along it. The spins turn the opposite way to k as k goes round the point, in Dresselhaus's pattern. Their component along any one axis makes up at most 50% of their squared length, with each direction of k weighted by its splitting squared. By the same measure, Rashba's pattern makes up 0%.", "Spins at the conduction edge: the band's two branches lie within 1 meV of each other. Near Γ they have no splitting that is linear in k, or one with a coefficient under 0.05 eV Å."]}, "run_times": {"this_property": ["r²SCAN+SOC single point with band energies (8 atoms, 75 k-points, with a search for the band edges over many further k-points): 22 s on 16 vCPUs (AMD EPYC)."]}}